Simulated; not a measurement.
{"series": "recombinative desorption, as the cover of the other sites changes (reaction: H* + H* → H₂(g); crystal: Ge; face: (001)-2×1; a guest atom: with one C atom as the first atom's partner in its dimer; at neighbouring atoms of two dimers in one row (Ge–H and Ge–H))", "what_changes": "the cover of the other sites", "about": "These values are gathered from the members' own records, and the series may have further members that aren't given here. A pair of members is compared in the methods that have both. The methods disagree on it if two put it in opposite orders, each by more than any stated margin, and it's otherwise too close to tell if one is within that margin. Signs are counted likewise. A percentage is null where the mean size is within the margin. Agreement between methods doesn't show that they're right.", "quantities": [{"quantity": "the barrier from the lowest earlier minimum on the surface to the saddle, in eV", "methods_and_checks": [{"for": ["H"], "about": "Plane-wave PAW DFT on slabs in the DFT code, with no zero-point terms. A learned potential proposed the structures, r²SCAN+rVV10 converged them, and any other method is a single point on those. This sort of step missed our check against measurements. Against 6 measured barriers to the desorption of H₂ from Si, Ge and diamond, and of HCl and HBr from Ge, with zero-point terms added and the lowest of our mechanisms for each, r²SCAN+rVV10 was off by 0.33 eV on average (15% of their mean size), and too high in 4. On the same structures the error was 0.34 eV (15%) in HSE06-D3(BJ), 0.43 eV (19%) in rev-vdW-DF2, 0.49 eV (21%) in RPBE. Of 8 differences over 0.3 eV between those cases, r²SCAN+rVV10 had the right sign in 8, and was off by 0.63 eV (39%) on average. Most of the references rest on desorption peaks with an assumed prefactor, and are uncertain by about 15%. The largest misses, on diamond, are each for one mechanism. RPBE has no dispersion term, so can put a state that dispersion binds, as it does a large adsorbed molecule, far too high. The methods' agreement is therefore also counted without it. A value “on a cluster” is a hybrid's on the slab, corrected to the named method on a cluster that is cut from it, and so isn't independent of that hybrid's."}, {"for": ["none"], "about": "Plane-wave PAW DFT on slabs in the DFT code, with no zero-point terms. A learned potential proposed the structures, r²SCAN+rVV10 converged them, and any other method is a single point on those. This sort of step missed our check against measurements. Against 6 measured barriers to the desorption of H₂ from Si, Ge and diamond, and of HCl and HBr from Ge, with zero-point terms added and the lowest of our mechanisms for each, r²SCAN+rVV10 was off by 0.33 eV on average (15% of their mean size), and too high in 4. On the same structures the error was 0.34 eV (15%) in HSE06-D3(BJ), 0.43 eV (19%) in rev-vdW-DF2, 0.49 eV (21%) in RPBE. Of 8 differences over 0.3 eV between those cases, r²SCAN+rVV10 had the right sign in 8, and was off by 0.63 eV (39%) on average. Most of the references rest on desorption peaks with an assumed prefactor, and are uncertain by about 15%. The largest misses, on diamond, are each for one mechanism. RPBE has no dispersion term, so can put a state that dispersion binds, as it does a large adsorbed molecule, far too high. The methods' agreement is therefore also counted without it."}], "members": [{"member": "H", "r²SCAN+rVV10": 1.67, "HSE06-D3(BJ)": 1.77, "rev-vdW-DF2": 1.36, "RPBE": 1.42, "ωB97M-V on a cluster": 2.25}, {"member": "none", "note": "Its own record lists a doubt.", "r²SCAN+rVV10": 1.64, "HSE06-D3(BJ)": 1.75, "rev-vdW-DF2": 1.38, "RPBE": 1.44}], "agreement": {"margin": 0.03, "all methods but RPBE and ωB97M-V on a cluster": {"on_each_member's_sign": {"agree": 2, "disagree": 0}, "on_each_pair's_order": {"agree": 0, "disagree": 0, "too_close_to_tell": 1}}, "all methods": {"on_each_member's_sign": {"agree": 2, "disagree": 0}, "on_each_pair's_order": {"agree": 0, "disagree": 0, "too_close_to_tell": 1}}, "HSE06-D3(BJ) against r²SCAN+rVV10": {"on_each_member's_sign": {"agree": 2, "disagree": 0}, "on_each_pair's_order": {"agree": 0, "disagree": 0, "too_close_to_tell": 1}, "mean_difference": 0.105, "mean_absolute_difference_as_percent_of_the_mean_size": 6.3, "mean_absolute_difference_in_changes_between_members_as_percent_of_their_mean_size": 33.3}, "rev-vdW-DF2 against r²SCAN+rVV10": {"on_each_member's_sign": {"agree": 2, "disagree": 0}, "on_each_pair's_order": {"agree": 0, "disagree": 0, "too_close_to_tell": 1}, "mean_difference": -0.285, "mean_absolute_difference_as_percent_of_the_mean_size": 17.2, "mean_absolute_difference_in_changes_between_members_as_percent_of_their_mean_size": 166.7}, "RPBE against r²SCAN+rVV10": {"on_each_member's_sign": {"agree": 2, "disagree": 0}, "on_each_pair's_order": {"agree": 0, "disagree": 0, "too_close_to_tell": 1}, "mean_difference": -0.225, "mean_absolute_difference_as_percent_of_the_mean_size": 13.6, "mean_absolute_difference_in_changes_between_members_as_percent_of_their_mean_size": 166.7}}}, {"quantity": "the largest rise on the whole way from the reactants to the products, any desorption included, in eV", "methods_and_checks": [{"for": ["H"], "about": "Plane-wave PAW DFT on slabs in the DFT code, with no zero-point terms. A learned potential proposed the structures, r²SCAN+rVV10 converged them, and any other method is a single point on those. This sort of step missed our check against measurements. Against 6 measured barriers to the desorption of H₂ from Si, Ge and diamond, and of HCl and HBr from Ge, with zero-point terms added and the lowest of our mechanisms for each, r²SCAN+rVV10 was off by 0.33 eV on average (15% of their mean size), and too high in 4. On the same structures the error was 0.34 eV (15%) in HSE06-D3(BJ), 0.43 eV (19%) in rev-vdW-DF2, 0.49 eV (21%) in RPBE. Of 8 differences over 0.3 eV between those cases, r²SCAN+rVV10 had the right sign in 8, and was off by 0.63 eV (39%) on average. Most of the references rest on desorption peaks with an assumed prefactor, and are uncertain by about 15%. The largest misses, on diamond, are each for one mechanism. RPBE has no dispersion term, so can put a state that dispersion binds, as it does a large adsorbed molecule, far too high. The methods' agreement is therefore also counted without it. A value “on a cluster” is a hybrid's on the slab, corrected to the named method on a cluster that is cut from it, and so isn't independent of that hybrid's."}, {"for": ["none"], "about": "Plane-wave PAW DFT on slabs in the DFT code, with no zero-point terms. A learned potential proposed the structures, r²SCAN+rVV10 converged them, and any other method is a single point on those. This sort of step missed our check against measurements. Against 6 measured barriers to the desorption of H₂ from Si, Ge and diamond, and of HCl and HBr from Ge, with zero-point terms added and the lowest of our mechanisms for each, r²SCAN+rVV10 was off by 0.33 eV on average (15% of their mean size), and too high in 4. On the same structures the error was 0.34 eV (15%) in HSE06-D3(BJ), 0.43 eV (19%) in rev-vdW-DF2, 0.49 eV (21%) in RPBE. Of 8 differences over 0.3 eV between those cases, r²SCAN+rVV10 had the right sign in 8, and was off by 0.63 eV (39%) on average. Most of the references rest on desorption peaks with an assumed prefactor, and are uncertain by about 15%. The largest misses, on diamond, are each for one mechanism. RPBE has no dispersion term, so can put a state that dispersion binds, as it does a large adsorbed molecule, far too high. The methods' agreement is therefore also counted without it."}], "members": [{"member": "H", "r²SCAN+rVV10": 1.67, "HSE06-D3(BJ)": 1.77, "rev-vdW-DF2": 1.36, "RPBE": 1.42, "ωB97M-V on a cluster": 2.25}, {"member": "none", "note": "Its own record lists a doubt.", "r²SCAN+rVV10": 1.64, "HSE06-D3(BJ)": 1.75, "rev-vdW-DF2": 1.38, "RPBE": 1.44}], "agreement": {"margin": 0.03, "all methods but RPBE and ωB97M-V on a cluster": {"on_each_member's_sign": {"agree": 2, "disagree": 0}, "on_each_pair's_order": {"agree": 0, "disagree": 0, "too_close_to_tell": 1}}, "all methods": {"on_each_member's_sign": {"agree": 2, "disagree": 0}, "on_each_pair's_order": {"agree": 0, "disagree": 0, "too_close_to_tell": 1}}, "HSE06-D3(BJ) against r²SCAN+rVV10": {"on_each_member's_sign": {"agree": 2, "disagree": 0}, "on_each_pair's_order": {"agree": 0, "disagree": 0, "too_close_to_tell": 1}, "mean_difference": 0.105, "mean_absolute_difference_as_percent_of_the_mean_size": 6.3, "mean_absolute_difference_in_changes_between_members_as_percent_of_their_mean_size": 33.3}, "rev-vdW-DF2 against r²SCAN+rVV10": {"on_each_member's_sign": {"agree": 2, "disagree": 0}, "on_each_pair's_order": {"agree": 0, "disagree": 0, "too_close_to_tell": 1}, "mean_difference": -0.285, "mean_absolute_difference_as_percent_of_the_mean_size": 17.2, "mean_absolute_difference_in_changes_between_members_as_percent_of_their_mean_size": 166.7}, "RPBE against r²SCAN+rVV10": {"on_each_member's_sign": {"agree": 2, "disagree": 0}, "on_each_pair's_order": {"agree": 0, "disagree": 0, "too_close_to_tell": 1}, "mean_difference": -0.225, "mean_absolute_difference_as_percent_of_the_mean_size": 13.6, "mean_absolute_difference_in_changes_between_members_as_percent_of_their_mean_size": 166.7}}}, {"quantity": "the reaction energy, in eV", "methods_and_checks": [{"for": ["H"], "about": "Plane-wave PAW DFT on slabs in the DFT code, with no zero-point terms. A learned potential proposed the structures, r²SCAN+rVV10 converged them, and any other method is a single point on those. This sort of step missed our check against measurements. Against 6 measured barriers to the desorption of H₂ from Si, Ge and diamond, and of HCl and HBr from Ge, with zero-point terms added and the lowest of our mechanisms for each, r²SCAN+rVV10 was off by 0.33 eV on average (15% of their mean size), and too high in 4. On the same structures the error was 0.34 eV (15%) in HSE06-D3(BJ), 0.43 eV (19%) in rev-vdW-DF2, 0.49 eV (21%) in RPBE. Of 8 differences over 0.3 eV between those cases, r²SCAN+rVV10 had the right sign in 8, and was off by 0.63 eV (39%) on average. Most of the references rest on desorption peaks with an assumed prefactor, and are uncertain by about 15%. The largest misses, on diamond, are each for one mechanism. RPBE has no dispersion term, so can put a state that dispersion binds, as it does a large adsorbed molecule, far too high. The methods' agreement is therefore also counted without it. A value “on a cluster” is a hybrid's on the slab, corrected to the named method on a cluster that is cut from it, and so isn't independent of that hybrid's."}, {"for": ["none"], "about": "Plane-wave PAW DFT on slabs in the DFT code, with no zero-point terms. A learned potential proposed the structures, r²SCAN+rVV10 converged them, and any other method is a single point on those. This sort of step missed our check against measurements. Against 6 measured barriers to the desorption of H₂ from Si, Ge and diamond, and of HCl and HBr from Ge, with zero-point terms added and the lowest of our mechanisms for each, r²SCAN+rVV10 was off by 0.33 eV on average (15% of their mean size), and too high in 4. On the same structures the error was 0.34 eV (15%) in HSE06-D3(BJ), 0.43 eV (19%) in rev-vdW-DF2, 0.49 eV (21%) in RPBE. Of 8 differences over 0.3 eV between those cases, r²SCAN+rVV10 had the right sign in 8, and was off by 0.63 eV (39%) on average. Most of the references rest on desorption peaks with an assumed prefactor, and are uncertain by about 15%. The largest misses, on diamond, are each for one mechanism. RPBE has no dispersion term, so can put a state that dispersion binds, as it does a large adsorbed molecule, far too high. The methods' agreement is therefore also counted without it."}], "members": [{"member": "H", "r²SCAN+rVV10": 1.62, "HSE06-D3(BJ)": 1.67, "rev-vdW-DF2": 1.14, "RPBE": 1.02, "ωB97M-V on a cluster": 1.78}, {"member": "none", "note": "Its own record lists a doubt.", "r²SCAN+rVV10": 0.89, "HSE06-D3(BJ)": 0.81, "rev-vdW-DF2": 0.46, "RPBE": 0.33}], "agreement": {"margin": 0.03, "all methods but RPBE and ωB97M-V on a cluster": {"on_each_member's_sign": {"agree": 2, "disagree": 0}, "on_each_pair's_order": {"agree": 1, "disagree": 0}}, "all methods": {"on_each_member's_sign": {"agree": 2, "disagree": 0}, "on_each_pair's_order": {"agree": 1, "disagree": 0}}, "HSE06-D3(BJ) against r²SCAN+rVV10": {"on_each_member's_sign": {"agree": 2, "disagree": 0}, "on_each_pair's_order": {"agree": 1, "disagree": 0}, "mean_difference": -0.015, "mean_absolute_difference_as_percent_of_the_mean_size": 5.2, "mean_absolute_difference_in_changes_between_members_as_percent_of_their_mean_size": 17.8}, "rev-vdW-DF2 against r²SCAN+rVV10": {"on_each_member's_sign": {"agree": 2, "disagree": 0}, "on_each_pair's_order": {"agree": 1, "disagree": 0}, "mean_difference": -0.455, "mean_absolute_difference_as_percent_of_the_mean_size": 36.3, "mean_absolute_difference_in_changes_between_members_as_percent_of_their_mean_size": 6.8}, "RPBE against r²SCAN+rVV10": {"on_each_member's_sign": {"agree": 2, "disagree": 0}, "on_each_pair's_order": {"agree": 1, "disagree": 0}, "mean_difference": -0.58, "mean_absolute_difference_as_percent_of_the_mean_size": 46.2, "mean_absolute_difference_in_changes_between_members_as_percent_of_their_mean_size": 5.5}}}]}